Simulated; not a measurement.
{"formula": "PaNpO6", "space_group": "I4/mmm", "property": "Mössbauer parameters", "of": {"nucleus": "237Np"}, "method": {"name": "r²SCAN", "program": "dft", "known_error": "In our tests its isomer shifts missed 6 measured ones by 6 mm/s on average, of a range of 92."}, "notes": ["The parameters are for atoms at rest. They are calculated with harder PAW data than usual. Velocities are for the γ ray of 59.54 keV. The coupling is eQVzz, for the ground level's tabulated quadrupole moment Q of +3886 mb (Stone, IAEA, INDC(NDS)-0833, 2021).", "The isomer shift is against NpAl₂, from the density at the nucleus by a straight line that is fitted to the measured shifts of 6 sites. So few sites, of which only one is in a metal, make the known error itself unsure. The one of Np(VI) was missed by 16 mm/s when it was left out of the fit. We haven't compared this nucleus's calculated couplings with measured ones.", "Spin–orbit coupling is left out, which can move the gradients at and beside Pa and Np. In our tests it moved some heavy elements' by next to nothing, and Bi's in Bi₂Se₃ by over half.", "The remaining notes are on the crystal's structure and ground state.", "Few compounds of Pa have been made, so a missing competing phase is likelier than usual.", "The ground state's two gaps alone don't show whether spin–orbit coupling has inverted the bands.", "Where empty 5f levels set the gap, that in r²SCAN can be far narrower than a hybrid functional's, and we haven't tested it against measurement.", "With spin–orbit coupling a gap in r²SCAN is usually too narrow, unless the bands are inverted, so it needn't be nearer the real one than the gap without."], "values": {"sites": {"Np": {"isomer_shift_mm_per_s": -81, "quadrupole_coupling_mm_per_s": -97.69, "Vzz_1e21_V_per_m2": -49.9, "asymmetry": 0, "Vzz_axis": "along c"}}}, "structure": {"cell": {"a": 5.95, "c": 8.374}, "sites": [["Pa", "2a", 0, 0, 0], ["Np", "2b", 0, 0, 0.5], ["O", "4e", 0, 0, 0.2358], ["O", "8h", 0.2721, 0.2721, 0]], "relaxed_in": "r²SCAN", "starting_structure": "a calculated one from the Alexandria database"}, "ground_state": {"method": "r²SCAN", "program": "dft", "energy_above_hull_meV_per_atom": 91, "magnetic_order": "none"}, "run_times": {"this_property": ["r²SCAN single point with electric field gradients (8 atoms, 7×7×7 k-mesh, 800 eV cutoff): 59 s on 4 vCPUs (Intel Xeon)."]}}